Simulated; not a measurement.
{"material": "CoSn₂ on ZnO(10-10)", "family": "contacts to zinc oxide and gallium oxide", "design": {"semiconductor": "ZnO", "face": "(10-10)", "contact": "CoSn2"}, "name": "CoSn₂ on ZnO(10-10)", "semiconductor": "ZnO", "semiconductor_face": "(10-10)", "contact": "CoSn2", "contact_structure": "relaxed from COD 1524261", "contact_space_group": "I4/mcm", "spin": "none, so any magnetic order is left out", "terminating_element": null, "segregated_element": null, "method": "Periodic cells of alternating semiconductor and contact, each with two interfaces and its own orientation of the contact, which takes the strain. The learned potential PET-MAD chose each cell's endings and arrangement. Our DFT code then relaxed all but the semiconductor's middle in r²SCAN (PAW, 480 eV). A barrier joins r²SCAN's Fermi level to the bulk's HSE06 band edges through the electrostatic potential in that middle, with spin–orbit coupling in the valence edge. It and the interface energy are means of the cell's two interfaces. The interface energy is against the bulk semiconductor and the strained contact, whose strain energy is the learned potential's, at the chemical potentials given, which are in the middle of any range that is left free, and against the pure element for any added atoms. That with no reservoir has each cell at the potentials that favour it least, of those that the two crystals allow. A relaxation has settled once its forces are under 0.12 eV/Å and the next step promises under 0.03 eV, or once they are under 0.35 eV/Å and two steps have gained under 0.03 eV.", "check_against_measurements": {"summary": "This method failed its comparison with measurements on such contacts. Against published electron barriers of 28 contacts on ZnO and β-Ga₂O₃, it was 0.57 eV off (root mean square), and 0.28 eV too low on average. The difference between two contacts was 0.75 eV off, which is worse than the 0.25 eV of predicting none, as it makes barriers vary with the metal far more than measured ones do. Compounds and interface energies are unchecked. That comparison came before the search was made to favour stoichiometric faces, and a rerun of most of its cases was still worse than predicting none. The calculated gaps of ZnO and β-Ga₂O₃ are only 2.50 and 4.19 eV, against a measured 3.35 (as quoted in Allen's thesis, University of Canterbury, 2008) and 4.88 (as quoted by Mock et al., Physical Review B 96, 245205, 2017), so hole barriers are probably too low. So these values are this method's, and aren't known to be a real contact's.", "properties": {}}, "notes": ["every interface is clean and at 0 K; the search lets the outer 3 to 4 Å of each crystal mix, which for a reactive metal can take up most or all of the contact, as that may be only 11 Å thick", "the search is short and can miss the lowest arrangement, and the barriers have no image lowering or band bending", "the k-mesh is shifted to leave out the zone's centre, so states at a band's very edge aren't sampled; a negative barrier means that the Fermi level lies in the band, and its size is rough", "VASP supplied the band edges' small steps from the k-mesh to the true extrema, and the spin–orbit shift", "in choosing the cells, any more or less O than a stoichiometric face has was priced at whichever end of the semiconductor's range of chemical potentials favours it least"], "caution": "Some of these results are doubtful; see the notes after them.", "electron_barrier_eV": -0.01, "hole_barrier_eV": 2.51, "hse06_band_gap_eV": 2.5, "interface_energy_J_per_m2": 1.06, "interface_energy_with_no_reservoir_J_per_m2": 1.06, "values_are": "means over the cells", "cells_without_a_result": 0, "barrier_standard_error_eV": 0.16, "barrier_standard_error_is": "from the 0.27 eV by which such a contact's cells usually scatter", "chemical_potentials_against_the_elements_eV": {"Zn": -1.64, "O": -1.64, "Co": 0.03, "Sn": 0.03}, "cells": [{"contact_face": "(100)", "contact_strains_percent": [3.1, -4.2], "area_angstrom2": 67.7, "formula": "Co18O64Sn36Zn64", "electron_barrier_eV": -0.05, "hole_barrier_eV": 2.55, "interface_energy_J_per_m2": 1.09, "rough_electron_barriers_at_the_semiconductors_upper_and_lower_faces_from_the_field_in_its_middle_eV": [0.02, -0.11], "k_mesh": [4, 2, 1], "largest_force_eV_per_angstrom": 0.081, "relaxation_settled": true, "thickest_mixed_layer_angstrom": 0.0, "contact_atoms": 54, "contact_atoms_over_3.6_angstrom_from_the_semiconductors": 40, "structure_from_the_learned_potential": {"lattice_angstrom": [[3.239, 5.226, 0.0], [-9.716, 5.226, 0.0], [-2.478, -1.353, 37.489]], "species": ["Sn", "Sn", "Sn", "Sn", "Co", "Co", "Co", "Co", "Sn", "Sn", "Sn", "Co", "Sn", "Sn", "Sn", "Zn", "Zn", "O", "Zn", "O", "O", "Zn", "O", "O", "Zn", "O", "O", "O", "Zn", "Zn", "Zn", "Zn", "O", "Zn", "O", "O", "Zn", "Zn", "O", "O", "O", "O", "O", "Zn", "Zn", "Zn", "Zn", "Zn", "O", "Zn", "O", "Zn", "O", "Zn", "O", "Zn", "O", "Zn", "O", "Zn", "O", "Zn", "O", "Zn", "O", "Zn", "O", "Zn", "O", "Zn", "O", "Zn", "O", "Zn", "O", "Zn", "O", "Zn", "O", "Zn", "O", "Zn", "O", "Zn", "O", "Zn", "O", "Zn", "O", "Zn", "O", "Zn", "O", "Zn", "O", "Zn", "O", "Zn", "O", "Zn", "O", "Zn", "O", "Zn", "O", "Zn", "O", "Zn", "O", "Zn", "O", "Zn", "Zn", "Zn", "Zn", "O", "O", "O", "O", "O", "Zn", "Zn", "O", "Zn", "O", "O", "Zn", "Zn", "O", "O", "Zn", "O", "Zn", "Zn", "O", "Zn", "O", "O", "Zn", "Zn", "O", "O", "Zn", "Sn", "Sn", "Sn", "Sn", "Co", "Sn", "Sn", "Co", "Co", "Co", "Co", "Sn", "Sn", "Sn", "Sn", "Sn", "Sn", "Sn", "Sn", "Co", "Co", "Co", "Co", "Sn", "Sn", "Sn", "Sn", "Sn", "Sn", "Sn", "Sn", "Co", "Co", "Co", "Co", "Sn", "Sn", "Sn", "Sn"], "cartesian_positions_angstrom": [[-1.045, 3.521, -15.109], [-6.018, 5.959, -15.044], [-2.448, 6.41, -15.018], [-7.262, 9.062, -14.684], [-8.205, 4.861, -14.011], [-0.914, 1.139, -14.015], [-3.354, 2.383, -14.008], [-5.907, 3.542, -13.985], [-3.814, 4.804, -12.944], [0.312, 5.295, -12.765], [-8.279, 7.09, -12.645], [-6.12, 5.787, -12.572], [-4.868, 8.036, -12.467], [-1.475, 2.91, -12.222], [-1.85, 7.309, -12.026], [-7.991, 5.296, -10.425], [-4.905, 5.25, -10.379], [-4.828, 8.53, -10.342], [1.598, 5.1, -10.303], [1.608, 3.155, -10.338], [-4.851, 3.215, -10.185], [-1.659, 5.267, -10.148], [-1.623, 3.258, -10.146], [0.014, 0.563, -9.481], [-6.47, 7.842, -9.411], [-6.462, 5.858, -9.318], [-3.324, 5.846, -9.302], [0.024, 5.822, -9.292], [0.072, 2.54, -9.312], [-3.297, 7.838, -9.279], [-3.254, 2.57, -9.23], [-6.464, 10.439, -7.531], [-6.47, 8.461, -7.534], [-6.48, 5.226, -7.45], [0.007, 3.203, -7.476], [-3.25, 8.468, -7.448], [-3.272, 5.215, -7.416], [0.007, 5.179, -7.407], [-3.239, 3.237, -7.414], [-8.115, 5.852, -6.564], [1.648, 5.832, -6.56], [-1.624, 5.842, -6.541], [-4.879, 5.866, -6.517], [-8.066, 7.833, -6.544], [-4.885, 7.846, -6.525], [-1.637, 7.823, -6.507], [-1.605, 2.586, -6.513], [-1.621, 5.226, -4.65], [-1.617, 3.248, -4.672], [1.626, 5.226, -4.662], [1.622, 3.245, -4.689], [-4.861, 5.229, -4.645], [-4.859, 3.25, -4.665], [-8.1, 5.24, -4.671], [-4.86, 8.484, -4.675], [-3.239, 2.62, -3.74], [0.0, 5.866, -3.74], [0.0, 2.62, -3.74], [0.0, 0.64, -3.74], [-3.239, 7.846, -3.74], [-3.239, 5.866, -3.74], [-6.478, 7.846, -3.74], [-6.478, 5.866, -3.74], [0.0, 5.233, -1.87], [0.0, 3.253, -1.87], [0.0, 0.008, -1.87], [-6.478, 8.479, -1.87], [-3.239, 5.233, -1.87], [-3.239, 3.253, -1.87], [-6.478, 5.233, -1.87], [-3.239, 8.479, -1.87], [-1.619, 2.62, -0.935], [1.619, 5.866, -0.935], [1.619, 2.62, -0.935], [-8.097, 5.866, -0.935], [-4.858, 2.62, -0.935], [-1.619, 5.866, -0.935], [-4.858, 7.846, -0.935], [-4.858, 5.866, -0.935], [1.619, 5.233, 0.935], [1.619, 3.253, 0.935], [-8.097, 5.233, 0.935], [-4.858, 8.479, 0.935], [-1.619, 5.233, 0.935], [-1.619, 3.253, 0.935], [-4.858, 5.233, 0.935], [-4.858, 3.253, 0.935], [0.0, 2.62, 1.87], [0.0, 0.64, 1.87], [-6.478, 7.846, 1.87], [-6.478, 5.866, 1.87], [-3.239, 2.62, 1.87], [0.0, 5.866, 1.87], [-3.239, 7.846, 1.87], [-3.239, 5.866, 1.87], [0.0, 0.008, 3.74], [-6.478, 8.479, 3.74], [-6.478, 5.233, 3.74], [-3.239, 8.479, 3.74], [0.0, 5.233, 3.74], [0.0, 3.253, 3.74], [-3.239, 5.233, 3.74], [-3.239, 3.253, 3.74], [1.627, 2.618, 4.658], [-8.095, 5.862, 4.686], [-4.861, 7.85, 4.668], [-4.863, 5.87, 4.675], [-1.62, 2.623, 4.657], [1.625, 5.869, 4.667], [-4.862, 2.605, 4.638], [-1.621, 5.853, 4.678], [1.651, 5.222, 6.514], [-8.065, 5.223, 6.537], [-4.89, 5.228, 6.528], [-1.636, 5.226, 6.546], [-4.902, 3.25, 6.504], [1.668, 3.24, 6.546], [-4.881, 8.474, 6.552], [-1.616, 3.238, 6.55], [0.027, 5.855, 7.414], [-3.288, 2.604, 7.383], [0.035, 2.602, 7.396], [-3.275, 5.844, 7.462], [-3.256, 7.817, 7.438], [0.028, 0.619, 7.49], [-6.48, 5.863, 7.537], [-6.46, 7.84, 7.528], [0.008, 5.258, 9.283], [-3.374, 3.244, 9.264], [0.084, 3.263, 9.28], [-6.414, 10.399, 9.314], [-3.282, 8.483, 9.297], [-3.292, 5.236, 9.345], [-6.444, 5.221, 9.387], [-6.459, 8.42, 9.472], [-1.639, 2.717, 9.96], [-1.616, 5.849, 10.078], [1.686, 5.967, 10.177], [-1.729, 7.767, 10.263], [-8.116, 7.815, 10.36], [-8.084, 5.813, 10.392], [-4.885, 5.839, 10.41], [-4.774, 7.87, 10.443], [1.804, 5.658, 12.296], [-2.366, 3.863, 12.269], [-8.153, 4.734, 12.291], [-4.668, 5.91, 12.626], [-3.253, 8.077, 12.629], [-1.134, 6.664, 12.865], [0.559, 3.054, 12.915], [-4.22, 3.704, 14.138], [-6.536, 5.04, 14.168], [0.507, 0.887, 14.2], [-1.815, 2.235, 14.209], [-6.923, 7.329, 15.106], [-3.291, 7.814, 15.1], [-1.946, 4.711, 15.129], [1.506, 4.995, 15.215], [-0.119, 2.454, 16.241], [-4.89, 5.186, 16.167], [-3.596, 2.086, 16.151], [-8.466, 4.636, 16.14], [-2.63, 6.255, 17.15], [-7.543, 8.759, 17.287], [-0.233, 4.881, 17.264], [-5.055, 7.537, 17.254], [-6.011, 3.41, 18.262], [-1.18, 0.733, 18.341], [-2.503, 3.83, 18.285], [-7.388, 6.387, 18.295], [-0.878, 6.445, 19.305], [-5.77, 9.002, 19.347], [-4.41, 6.011, 19.314], [0.452, 3.367, 19.416], [-6.734, 4.866, 20.359], [-1.81, 2.314, 20.376], [-4.255, 3.631, 20.357], [-9.156, 6.19, 20.505], [-6.874, 7.225, 21.479], [-1.903, 4.696, 21.462], [-3.298, 7.706, 21.425], [1.562, 5.132, 21.499]]}, "structure_relaxed_in_r2scan": {"lattice_angstrom": [[3.239, 5.226, 0.0], [-9.716, 5.226, 0.0], [-2.512, -1.349, 37.549]], "species": ["Sn", "Sn", "Sn", "Sn", "Co", "Co", "Co", "Co", "Sn", "Sn", "Sn", "Co", "Sn", "Sn", "Sn", "Zn", "Zn", "O", "Zn", "O", "O", "Zn", "O", "O", "Zn", "O", "O", "O", "Zn", "Zn", "Zn", "Zn", "O", "Zn", "O", "O", "Zn", "Zn", "O", "O", "O", "O", "O", "Zn", "Zn", "Zn", "Zn", "Zn", "O", "Zn", "O", "Zn", "O", "Zn", "O", "Zn", "O", "Zn", "O", "Zn", "O", "Zn", "O", "Zn", "O", "Zn", "O", "Zn", "O", "Zn", "O", "Zn", "O", "Zn", "O", "Zn", "O", "Zn", "O", "Zn", "O", "Zn", "O", "Zn", "O", "Zn", "O", "Zn", "O", "Zn", "O", "Zn", "O", "Zn", "O", "Zn", "O", "Zn", "O", "Zn", "O", "Zn", "O", "Zn", "O", "Zn", "O", "Zn", "O", "Zn", "O", "Zn", "Zn", "Zn", "Zn", "O", "O", "O", "O", "O", "Zn", "Zn", "O", "Zn", "O", "O", "Zn", "Zn", "O", "O", "Zn", "O", "Zn", "Zn", "O", "Zn", "O", "O", "Zn", "Zn", "O", "O", "Zn", "Sn", "Sn", "Sn", "Sn", "Co", "Sn", "Sn", "Co", "Co", "Co", "Co", "Sn", "Sn", "Sn", "Sn", "Sn", "Sn", "Sn", "Sn", "Co", "Co", "Co", "Co", "Sn", "Sn", "Sn", "Sn", "Sn", "Sn", "Sn", "Sn", "Co", "Co", "Co", "Co", "Sn", "Sn", "Sn", "Sn"], "cartesian_positions_angstrom": [[-0.996, 3.488, -15.147], [-5.983, 5.96, -15.096], [-2.416, 6.452, -15.037], [-7.201, 9.038, -14.647], [-8.136, 4.844, -14.066], [-0.846, 1.116, -14.064], [-3.314, 2.414, -13.969], [-5.883, 3.576, -14.025], [-3.802, 4.847, -12.964], [0.361, 5.286, -12.813], [-8.302, 7.006, -12.686], [-6.13, 5.763, -12.603], [-4.857, 8.042, -12.48], [-1.418, 2.906, -12.246], [-1.84, 7.338, -12.053], [-7.989, 5.354, -10.41], [-4.934, 5.273, -10.399], [-4.832, 8.576, -10.356], [1.588, 5.122, -10.29], [1.614, 3.199, -10.262], [-4.871, 3.238, -10.19], [-1.678, 5.289, -10.182], [-1.639, 3.283, -10.158], [0.004, 0.598, -9.461], [-6.458, 7.868, -9.409], [-6.453, 5.883, -9.294], [-3.341, 5.863, -9.311], [-0.002, 5.851, -9.305], [0.054, 2.579, -9.31], [-3.311, 7.858, -9.291], [-3.265, 2.598, -9.248], [-6.466, 10.453, -7.539], [-6.462, 8.478, -7.511], [-6.479, 5.233, -7.449], [-0.004, 3.222, -7.456], [-3.254, 8.476, -7.446], [-3.276, 5.227, -7.439], [0.0, 5.196, -7.432], [-3.244, 3.249, -7.415], [-8.117, 5.864, -6.556], [1.639, 5.841, -6.559], [-1.63, 5.851, -6.542], [-4.875, 5.87, -6.507], [-8.069, 7.844, -6.551], [-4.883, 7.847, -6.522], [-1.638, 7.829, -6.516], [-1.614, 2.594, -6.515], [-1.621, 5.229, -4.662], [-1.619, 3.251, -4.664], [1.626, 5.228, -4.672], [1.622, 3.248, -4.682], [-4.859, 5.226, -4.648], [-4.86, 3.249, -4.663], [-8.1, 5.242, -4.677], [-4.859, 8.487, -4.665], [-3.239, 2.62, -3.74], [0.0, 5.866, -3.74], [0.0, 2.62, -3.74], [0.0, 0.64, -3.74], [-3.239, 7.846, -3.74], [-3.239, 5.866, -3.74], [-6.478, 7.846, -3.74], [-6.478, 5.866, -3.74], [0.0, 5.233, -1.87], [0.0, 3.253, -1.87], [0.0, 0.008, -1.87], [-6.478, 8.479, -1.87], [-3.239, 5.233, -1.87], [-3.239, 3.253, -1.87], [-6.478, 5.233, -1.87], [-3.239, 8.479, -1.87], [-1.619, 2.62, -0.935], [1.619, 5.866, -0.935], [1.619, 2.62, -0.935], [-8.097, 5.866, -0.935], [-4.858, 2.62, -0.935], [-1.619, 5.866, -0.935], [-4.858, 7.846, -0.935], [-4.858, 5.866, -0.935], [1.619, 5.233, 0.935], [1.619, 3.253, 0.935], [-8.097, 5.233, 0.935], [-4.858, 8.479, 0.935], [-1.619, 5.233, 0.935], [-1.619, 3.253, 0.935], [-4.858, 5.233, 0.935], [-4.858, 3.253, 0.935], [0.0, 2.62, 1.87], [0.0, 0.64, 1.87], [-6.478, 7.846, 1.87], [-6.478, 5.866, 1.87], [-3.239, 2.62, 1.87], [0.0, 5.866, 1.87], [-3.239, 7.846, 1.87], [-3.239, 5.866, 1.87], [0.0, 0.008, 3.74], [-6.478, 8.479, 3.74], [-6.478, 5.233, 3.74], [-3.239, 8.479, 3.74], [0.0, 5.233, 3.74], [0.0, 3.253, 3.74], [-3.239, 5.233, 3.74], [-3.239, 3.253, 3.74], [1.627, 2.618, 4.666], [-8.095, 5.863, 4.68], [-4.861, 7.85, 4.675], [-4.865, 5.872, 4.663], [-1.621, 2.626, 4.669], [1.627, 5.871, 4.658], [-4.862, 2.6, 4.642], [-1.621, 5.85, 4.673], [1.654, 5.222, 6.513], [-8.063, 5.227, 6.542], [-4.897, 5.224, 6.522], [-1.636, 5.231, 6.556], [-4.904, 3.249, 6.495], [1.664, 3.242, 6.545], [-4.887, 8.481, 6.548], [-1.62, 3.242, 6.551], [0.034, 5.862, 7.397], [-3.294, 2.607, 7.403], [0.029, 2.61, 7.416], [-3.287, 5.851, 7.436], [-3.258, 7.82, 7.446], [0.028, 0.627, 7.484], [-6.479, 5.875, 7.529], [-6.461, 7.85, 7.545], [0.024, 5.282, 9.287], [-3.39, 3.263, 9.263], [0.074, 3.28, 9.287], [-6.418, 10.423, 9.319], [-3.292, 8.504, 9.281], [-3.305, 5.253, 9.333], [-6.444, 5.237, 9.393], [-6.468, 8.444, 9.473], [-1.658, 2.766, 9.988], [-1.624, 5.886, 9.993], [1.69, 6.007, 10.178], [-1.756, 7.791, 10.293], [-8.125, 7.839, 10.363], [-8.084, 5.846, 10.383], [-4.886, 5.869, 10.408], [-4.767, 7.887, 10.457], [1.793, 5.68, 12.301], [-2.351, 3.921, 12.319], [-8.16, 4.764, 12.288], [-4.666, 5.909, 12.636], [-3.28, 8.103, 12.635], [-1.168, 6.699, 12.809], [0.583, 3.066, 12.973], [-4.228, 3.694, 14.162], [-6.533, 5.019, 14.152], [0.488, 0.864, 14.184], [-1.793, 2.24, 14.223], [-6.921, 7.279, 15.129], [-3.282, 7.795, 15.101], [-1.974, 4.702, 15.172], [1.532, 4.986, 15.205], [-0.099, 2.443, 16.251], [-4.894, 5.167, 16.19], [-3.598, 2.066, 16.15], [-8.464, 4.621, 16.131], [-2.622, 6.252, 17.201], [-7.528, 8.74, 17.293], [-0.231, 4.874, 17.248], [-5.029, 7.521, 17.249], [-6.012, 3.409, 18.297], [-1.184, 0.701, 18.346], [-2.516, 3.828, 18.309], [-7.388, 6.38, 18.312], [-0.883, 6.438, 19.328], [-5.758, 8.988, 19.344], [-4.413, 6.008, 19.35], [0.426, 3.343, 19.422], [-6.751, 4.867, 20.377], [-1.843, 2.284, 20.344], [-4.25, 3.638, 20.424], [-9.182, 6.197, 20.554], [-6.869, 7.228, 21.48], [-1.903, 4.668, 21.507], [-3.278, 7.703, 21.466], [1.558, 5.11, 21.501]]}}, {"contact_face": "(110)", "contact_strains_percent": [5.7, -0.9], "area_angstrom2": 50.8, "formula": "Co12O48Sn26Zn48", "electron_barrier_eV": 0.05, "hole_barrier_eV": 2.45, "interface_energy_J_per_m2": 0.99, "k_mesh": [6, 4, 1], "largest_force_eV_per_angstrom": 0.061, "relaxation_settled": true, "thickest_mixed_layer_angstrom": 0.0, "contact_atoms": 38, "contact_atoms_over_3.6_angstrom_from_the_semiconductors": 30, "structure_from_the_learned_potential": {"lattice_angstrom": [[0.0, 5.226, 0.0], [-9.716, 0.0, 0.0], [-4.043, 1.317, 37.419]], "species": ["Sn", "Sn", "Co", "Co", "Co", "Co", "Sn", "Sn", "Sn", "Sn", "Sn", "O", "Zn", "O", "O", "Zn", "Zn", "Zn", "O", "Zn", "Zn", "O", "O", "O", "O", "O", "Zn", "Zn", "Zn", "O", "O", "O", "Zn", "Zn", "Zn", "Zn", "O", "Zn", "O", "Zn", "O", "Zn", "O", "Zn", "O", "Zn", "O", "Zn", "O", "Zn", "O", "Zn", "O", "Zn", "O", "Zn", "O", "Zn", "O", "Zn", "O", "Zn", "O", "Zn", "O", "Zn", "O", "Zn", "O", "Zn", "O", "Zn", "O", "Zn", "O", "Zn", "O", "Zn", "O", "Zn", "O", "Zn", "O", "Zn", "Zn", "Zn", "O", "O", "O", "Zn", "Zn", "Zn", "O", "O", "O", "O", "O", "Zn", "Zn", "O", "Zn", "Zn", "Zn", "O", "O", "Zn", "O", "Sn", "Sn", "Sn", "Sn", "Sn", "Co", "Co", "Co", "Co", "Sn", "Sn", "Sn", "Sn", "Sn", "Sn", "Sn", "Sn", "Co", "Co", "Co", "Co", "Sn", "Sn", "Sn", "Sn", "Sn", "Sn"], "cartesian_positions_angstrom": [[-6.224, 0.662, -14.88], [-0.896, 3.15, -14.922], [-8.399, 4.477, -14.593], [-1.164, 0.555, -14.541], [-5.791, 3.274, -14.318], [-3.312, 2.138, -14.293], [-3.519, 4.645, -13.729], [-9.097, 0.586, -12.652], [-7.791, 3.057, -12.598], [-4.997, 1.994, -12.162], [-1.991, 1.713, -12.152], [-8.024, 3.264, -10.382], [-4.885, 5.232, -10.335], [-1.614, 3.224, -10.345], [-4.84, 3.265, -10.34], [-8.153, 0.031, -10.224], [-1.645, 5.162, -10.193], [-9.694, 2.61, -9.412], [-6.514, 0.618, -9.339], [-3.225, 2.591, -9.335], [-6.459, 2.607, -9.342], [-3.294, 0.598, -9.288], [-0.039, 0.632, -9.255], [-9.703, 3.229, -7.532], [-6.473, 3.234, -7.499], [-3.235, 3.226, -7.487], [-6.484, 5.217, -7.446], [-3.258, 5.207, -7.414], [-0.009, 5.208, -7.396], [-8.094, 0.628, -6.527], [-4.879, 0.628, -6.527], [-1.635, 0.625, -6.52], [-1.601, 2.605, -6.552], [-8.099, 2.608, -6.546], [-4.856, 2.607, -6.534], [-4.86, 0.002, -4.649], [-4.858, 3.248, -4.681], [-1.621, -0.003, -4.644], [-1.616, 3.242, -4.691], [-8.095, 0.0, -4.648], [-8.097, 3.245, -4.69], [-6.478, 2.62, -3.74], [-6.478, 0.64, -3.74], [-3.239, 2.62, -3.74], [-3.239, 0.64, -3.74], [0.0, 2.62, -3.74], [0.0, 0.64, -3.74], [-3.239, 0.008, -1.87], [-3.239, 3.253, -1.87], [0.0, 0.008, -1.87], [0.0, 3.253, -1.87], [-6.478, 0.008, -1.87], [-6.478, 3.253, -1.87], [-4.858, 2.62, -0.935], [-4.858, 0.64, -0.935], [-1.619, 2.62, -0.935], [-1.619, 0.64, -0.935], [-8.097, 2.62, -0.935], [-8.097, 0.64, -0.935], [-1.619, 0.008, 0.935], [-1.619, 3.253, 0.935], [-8.097, 0.008, 0.935], [-8.097, 3.253, 0.935], [-4.858, 0.008, 0.935], [-4.858, 3.253, 0.935], [-3.239, 2.62, 1.87], [-3.239, 0.64, 1.87], [0.0, 2.62, 1.87], [0.0, 0.64, 1.87], [-6.478, 2.62, 1.87], [-6.478, 0.64, 1.87], [0.0, 0.008, 3.74], [0.0, 3.253, 3.74], [-6.478, 0.008, 3.74], [-6.478, 3.253, 3.74], [-3.239, 0.008, 3.74], [-3.239, 3.253, 3.74], [-1.621, 2.617, 4.65], [-1.619, 0.637, 4.68], [-8.098, 2.612, 4.645], [-8.094, 0.632, 4.69], [-4.856, 2.616, 4.65], [-4.858, 0.634, 4.688], [-1.617, 5.226, 6.534], [-4.86, 5.227, 6.547], [-8.078, 5.224, 6.552], [-8.109, 3.244, 6.519], [-4.852, 3.247, 6.527], [-1.637, 3.248, 6.527], [-6.483, 2.604, 7.397], [-0.015, 2.603, 7.415], [-3.242, 2.613, 7.448], [-9.712, 0.621, 7.486], [-3.234, 0.63, 7.499], [-6.463, 0.624, 7.531], [-6.512, 3.255, 9.255], [-0.05, 3.222, 9.288], [-9.699, 5.216, 9.335], [-3.216, 5.233, 9.343], [-3.27, 3.242, 9.34], [-6.453, 5.234, 9.412], [-4.909, 2.656, 10.22], [-8.117, 2.56, 10.191], [-1.597, 0.664, 10.338], [-8.09, 0.621, 10.344], [-1.64, 2.632, 10.333], [-4.783, 0.664, 10.381], [-8.473, 4.328, 12.156], [-1.76, 4.615, 12.164], [-4.556, 0.464, 12.594], [-5.856, 3.218, 12.646], [-0.278, 2.042, 13.714], [-0.074, 4.763, 14.296], [-2.552, 0.677, 14.304], [-7.641, 3.182, 14.542], [-5.166, 1.879, 14.589], [-7.38, 0.55, 14.921], [-2.982, 3.286, 14.873], [-1.068, 0.664, 16.514], [-5.956, 3.276, 16.568], [-9.197, 3.272, 16.58], [-4.261, 0.562, 16.528], [-7.548, 0.639, 17.964], [-2.676, 3.245, 17.899], [-7.565, 3.246, 18.723], [-2.678, 0.638, 18.626], [-0.271, 4.553, 18.741], [-5.112, 1.938, 18.732], [-0.265, 1.933, 19.513], [-5.107, 4.555, 19.456], [-8.368, 4.58, 20.899], [-3.509, 1.965, 20.848], [-6.761, 1.966, 20.851], [-1.837, 4.48, 20.869]]}, "structure_relaxed_in_r2scan": {"lattice_angstrom": [[0.0, 5.226, 0.0], [-9.716, 0.0, 0.0], [-4.04, 1.324, 37.46]], "species": ["Sn", "Sn", "Co", "Co", "Co", "Co", "Sn", "Sn", "Sn", "Sn", "Sn", "O", "Zn", "O", "O", "Zn", "Zn", "Zn", "O", "Zn", "Zn", "O", "O", "O", "O", "O", "Zn", "Zn", "Zn", "O", "O", "O", "Zn", "Zn", "Zn", "Zn", "O", "Zn", "O", "Zn", "O", "Zn", "O", "Zn", "O", "Zn", "O", "Zn", "O", "Zn", "O", "Zn", "O", "Zn", "O", "Zn", "O", "Zn", "O", "Zn", "O", "Zn", "O", "Zn", "O", "Zn", "O", "Zn", "O", "Zn", "O", "Zn", "O", "Zn", "O", "Zn", "O", "Zn", "O", "Zn", "O", "Zn", "O", "Zn", "Zn", "Zn", "O", "O", "O", "Zn", "Zn", "Zn", "O", "O", "O", "O", "O", "Zn", "Zn", "O", "Zn", "Zn", "Zn", "O", "O", "Zn", "O", "Sn", "Sn", "Sn", "Sn", "Sn", "Co", "Co", "Co", "Co", "Sn", "Sn", "Sn", "Sn", "Sn", "Sn", "Sn", "Sn", "Co", "Co", "Co", "Co", "Sn", "Sn", "Sn", "Sn", "Sn", "Sn"], "cartesian_positions_angstrom": [[-6.278, 0.659, -14.893], [-0.907, 3.147, -14.927], [-8.412, 4.462, -14.608], [-1.179, 0.543, -14.532], [-5.797, 3.253, -14.336], [-3.311, 2.154, -14.28], [-3.554, 4.661, -13.823], [-9.037, 0.629, -12.699], [-7.772, 3.112, -12.594], [-4.992, 1.991, -12.207], [-1.985, 1.649, -12.187], [-8.024, 3.286, -10.36], [-4.884, 5.248, -10.358], [-1.609, 3.258, -10.309], [-4.827, 3.28, -10.353], [-8.15, 0.046, -10.212], [-1.66, 5.186, -10.18], [-9.692, 2.629, -9.422], [-6.507, 0.632, -9.331], [-3.217, 2.609, -9.35], [-6.442, 2.62, -9.363], [-3.313, 0.618, -9.27], [-0.033, 0.651, -9.252], [-9.7, 3.236, -7.514], [-6.468, 3.238, -7.496], [-3.236, 3.23, -7.476], [-6.48, 5.221, -7.465], [-3.261, 5.21, -7.426], [-0.006, 5.213, -7.413], [-8.091, 0.63, -6.521], [-4.881, 0.63, -6.515], [-1.634, 0.628, -6.514], [-1.6, 2.606, -6.561], [-8.093, 2.608, -6.557], [-4.856, 2.605, -6.541], [-4.86, -0.0, -4.657], [-4.858, 3.247, -4.672], [-1.621, -0.004, -4.656], [-1.617, 3.242, -4.682], [-8.095, -0.0, -4.661], [-8.096, 3.245, -4.682], [-6.478, 2.62, -3.74], [-6.478, 0.64, -3.74], [-3.239, 2.62, -3.74], [-3.239, 0.64, -3.74], [0.0, 2.62, -3.74], [0.0, 0.64, -3.74], [-3.239, 0.008, -1.87], [-3.239, 3.253, -1.87], [0.0, 0.008, -1.87], [0.0, 3.253, -1.87], [-6.478, 0.008, -1.87], [-6.478, 3.253, -1.87], [-4.858, 2.62, -0.935], [-4.858, 0.64, -0.935], [-1.619, 2.62, -0.935], [-1.619, 0.64, -0.935], [-8.097, 2.62, -0.935], [-8.097, 0.64, -0.935], [-1.619, 0.008, 0.935], [-1.619, 3.253, 0.935], [-8.097, 0.008, 0.935], [-8.097, 3.253, 0.935], [-4.858, 0.008, 0.935], [-4.858, 3.253, 0.935], [-3.239, 2.62, 1.87], [-3.239, 0.64, 1.87], [0.0, 2.62, 1.87], [0.0, 0.64, 1.87], [-6.478, 2.62, 1.87], [-6.478, 0.64, 1.87], [0.0, 0.008, 3.74], [0.0, 3.253, 3.74], [-6.478, 0.008, 3.74], [-6.478, 3.253, 3.74], [-3.239, 0.008, 3.74], [-3.239, 3.253, 3.74], [-1.622, 2.614, 4.656], [-1.619, 0.636, 4.67], [-8.098, 2.611, 4.656], [-8.094, 0.632, 4.68], [-4.856, 2.614, 4.661], [-4.858, 0.634, 4.68], [-1.617, 5.223, 6.539], [-4.855, 5.226, 6.555], [-8.078, 5.224, 6.559], [-8.11, 3.246, 6.512], [-4.852, 3.248, 6.52], [-1.643, 3.248, 6.512], [-6.484, 2.606, 7.413], [-0.022, 2.603, 7.421], [-3.242, 2.615, 7.463], [-9.714, 0.624, 7.47], [-3.229, 0.633, 7.491], [-6.461, 0.629, 7.51], [-6.513, 3.271, 9.252], [-0.078, 3.241, 9.261], [-9.695, 5.23, 9.345], [-3.202, 5.244, 9.358], [-3.269, 3.256, 9.328], [-6.456, 5.25, 9.418], [-4.911, 2.671, 10.209], [-8.145, 2.58, 10.176], [-1.588, 0.68, 10.346], [-8.088, 0.653, 10.301], [-1.644, 2.648, 10.354], [-4.786, 0.685, 10.348], [-8.471, 4.255, 12.182], [-1.758, 4.621, 12.197], [-4.532, 0.528, 12.578], [-5.797, 3.273, 12.699], [-0.311, 2.06, 13.801], [-0.068, 4.784, 14.277], [-2.557, 0.658, 14.319], [-7.658, 3.172, 14.534], [-5.175, 1.87, 14.596], [-7.389, 0.552, 14.924], [-3.028, 3.286, 14.873], [-1.083, 0.641, 16.526], [-5.986, 3.258, 16.566], [-9.186, 3.277, 16.595], [-4.251, 0.568, 16.524], [-7.556, 0.644, 17.979], [-2.667, 3.227, 17.919], [-7.547, 3.261, 18.756], [-2.702, 0.62, 18.651], [-0.284, 4.547, 18.754], [-5.104, 1.939, 18.721], [-0.254, 1.925, 19.522], [-5.116, 4.555, 19.462], [-8.381, 4.557, 20.924], [-3.546, 1.941, 20.871], [-6.736, 1.978, 20.87], [-1.839, 4.492, 20.894]]}}, {"contact_face": "(100)", "contact_strains_percent": [2.7, -3.8], "area_angstrom2": 33.8, "formula": "Co9O32Sn20Zn32", "electron_barrier_eV": -0.04, "hole_barrier_eV": 2.54, "interface_energy_J_per_m2": 1.12, "k_mesh": [6, 4, 1], "largest_force_eV_per_angstrom": 0.086, "relaxation_settled": true, "thickest_mixed_layer_angstrom": 0.0, "contact_atoms": 29, "contact_atoms_over_3.6_angstrom_from_the_semiconductors": 21, "structure_from_the_learned_potential": {"lattice_angstrom": [[0.0, 5.226, 0.0], [-6.478, 0.0, 0.0], [2.887, 2.202, 38.758]], "species": ["Sn", "Sn", "Co", "Co", "Sn", "Sn", "Sn", "Sn", "Co", "Zn", "O", "O", "Zn", "O", "Zn", "Zn", "O", "O", "O", "Zn", "Zn", "O", "O", "Zn", "Zn", "Zn", "O", "Zn", "O", "Zn", "O", "Zn", "O", "Zn", "O", "Zn", "O", "Zn", "O", "Zn", "O", "Zn", "O", "Zn", "O", "Zn", "O", "Zn", "O", "Zn", "O", "Zn", "O", "Zn", "O", "Zn", "O", "Zn", "Zn", "O", "O", "Zn", "O", "O", "Zn", "O", "Zn", "Zn", "O", "Zn", "Zn", "O", "O", "Sn", "Sn", "Sn", "Sn", "Co", "Co", "Sn", "Sn", "Sn", "Sn", "Co", "Co", "Sn", "Sn", "Sn", "Sn", "Co", "Co", "Sn", "Sn"], "cartesian_positions_angstrom": [[-4.04, 0.654, -15.685], [-6.166, 3.247, -15.682], [-1.882, 1.956, -14.734], [-1.809, 4.582, -14.589], [-3.915, 3.316, -13.679], [-6.206, 0.626, -13.552], [-2.875, 0.748, -12.519], [-0.846, 3.195, -12.45], [-5.073, 2.097, -11.835], [-4.865, 5.238, -10.358], [-1.607, 3.285, -10.329], [-4.846, 3.249, -10.293], [-1.666, 0.044, -10.189], [-0.009, 0.613, -9.348], [-3.225, 2.606, -9.368], [-6.475, 2.601, -9.338], [-3.288, 0.626, -9.257], [-3.23, 3.228, -7.499], [0.001, 3.231, -7.494], [-6.476, 5.211, -7.444], [-3.253, 5.205, -7.402], [-1.614, 0.622, -6.535], [-4.876, 0.627, -6.521], [-4.851, 2.606, -6.542], [-1.619, 2.603, -6.536], [-4.86, -0.001, -4.645], [-4.857, 3.246, -4.686], [-1.618, 0.002, -4.652], [-1.619, 3.247, -4.684], [0.0, 2.62, -3.74], [0.0, 0.64, -3.74], [-3.239, 2.62, -3.74], [-3.239, 0.64, -3.74], [-3.239, 0.008, -1.87], [-3.239, 3.253, -1.87], [0.0, 0.008, -1.87], [0.0, 3.253, -1.87], [-4.858, 2.62, -0.935], [-4.858, 0.64, -0.935], [-1.619, 2.62, -0.935], [-1.619, 0.64, -0.935], [-1.619, 0.008, 0.935], [-1.619, 3.253, 0.935], [-4.858, 0.008, 0.935], [-4.858, 3.253, 0.935], [-3.239, 2.62, 1.87], [-3.239, 0.64, 1.87], [0.0, 2.62, 1.87], [0.0, 0.64, 1.87], [0.0, 0.008, 3.74], [0.0, 3.253, 3.74], [-3.239, 0.008, 3.74], [-3.239, 3.253, 3.74], [-1.616, 2.615, 4.653], [-1.62, 0.636, 4.674], [-4.861, 2.617, 4.654], [-4.858, 0.637, 4.679], [-1.622, 5.222, 6.532], [-4.858, 5.23, 6.54], [-1.603, 3.241, 6.534], [-4.873, 3.246, 6.536], [-3.238, 2.597, 7.395], [-3.232, 0.624, 7.478], [-0.009, 0.625, 7.48], [-6.476, 2.602, 7.458], [-3.238, 3.255, 9.263], [-3.282, 5.228, 9.362], [-6.434, 5.214, 9.338], [-6.477, 3.228, 9.386], [-1.647, 2.6, 10.189], [-4.824, 2.527, 10.184], [-4.869, 0.633, 10.24], [-1.619, 0.613, 10.31], [-1.018, 0.234, 12.395], [-3.13, 2.902, 12.554], [-0.136, 2.846, 13.502], [-4.209, 0.255, 13.535], [-2.196, 1.54, 14.68], [-2.224, 4.142, 14.742], [-0.036, 0.225, 15.622], [-4.383, 2.847, 15.633], [-1.131, 2.836, 16.744], [-3.287, 0.237, 16.746], [-5.462, 4.155, 17.769], [-5.444, 1.538, 17.778], [-3.286, 2.839, 18.818], [-1.135, 0.236, 18.816], [-4.376, 0.232, 19.898], [-0.044, 2.846, 19.903], [-2.2, 1.534, 20.964], [-2.226, 4.151, 20.896], [-0.043, 0.244, 21.974], [-4.37, 2.836, 21.988]]}, "structure_relaxed_in_r2scan": {"lattice_angstrom": [[0.0, 5.226, 0.0], [-6.478, 0.0, 0.0], [2.939, 2.198, 38.859]], "species": ["Sn", "Sn", "Co", "Co", "Sn", "Sn", "Sn", "Sn", "Co", "Zn", "O", "O", "Zn", "O", "Zn", "Zn", "O", "O", "O", "Zn", "Zn", "O", "O", "Zn", "Zn", "Zn", "O", "Zn", "O", "Zn", "O", "Zn", "O", "Zn", "O", "Zn", "O", "Zn", "O", "Zn", "O", "Zn", "O", "Zn", "O", "Zn", "O", "Zn", "O", "Zn", "O", "Zn", "O", "Zn", "O", "Zn", "O", "Zn", "Zn", "O", "O", "Zn", "O", "O", "Zn", "O", "Zn", "Zn", "O", "Zn", "Zn", "O", "O", "Sn", "Sn", "Sn", "Sn", "Co", "Co", "Sn", "Sn", "Sn", "Sn", "Co", "Co", "Sn", "Sn", "Sn", "Sn", "Co", "Co", "Sn", "Sn"], "cartesian_positions_angstrom": [[-4.117, 0.672, -15.725], [-6.249, 3.261, -15.709], [-1.956, 1.971, -14.748], [-1.898, 4.605, -14.655], [-3.987, 3.325, -13.676], [-6.29, 0.651, -13.584], [-2.918, 0.744, -12.512], [-0.898, 3.228, -12.46], [-5.145, 2.095, -11.827], [-4.812, 5.248, -10.343], [-1.581, 3.312, -10.303], [-4.814, 3.252, -10.297], [-1.62, 0.085, -10.232], [0.04, 0.632, -9.352], [-3.194, 2.62, -9.374], [-6.453, 2.629, -9.35], [-3.242, 0.642, -9.251], [-3.218, 3.234, -7.487], [0.017, 3.239, -7.489], [-6.456, 5.221, -7.467], [-3.231, 5.21, -7.416], [-1.592, 0.627, -6.533], [-4.857, 0.63, -6.52], [-4.838, 2.607, -6.547], [-1.604, 2.607, -6.544], [-4.86, -0.001, -4.655], [-4.857, 3.246, -4.68], [-1.617, 0.002, -4.662], [-1.618, 3.247, -4.679], [0.0, 2.62, -3.74], [0.0, 0.64, -3.74], [-3.239, 2.62, -3.74], [-3.239, 0.64, -3.74], [-3.239, 0.008, -1.87], [-3.239, 3.253, -1.87], [0.0, 0.008, -1.87], [0.0, 3.253, -1.87], [-4.858, 2.62, -0.935], [-4.858, 0.64, -0.935], [-1.619, 2.62, -0.935], [-1.619, 0.64, -0.935], [-1.619, 0.008, 0.935], [-1.619, 3.253, 0.935], [-4.858, 0.008, 0.935], [-4.858, 3.253, 0.935], [-3.239, 2.62, 1.87], [-3.239, 0.64, 1.87], [0.0, 2.62, 1.87], [0.0, 0.64, 1.87], [0.0, 0.008, 3.74], [0.0, 3.253, 3.74], [-3.239, 0.008, 3.74], [-3.239, 3.253, 3.74], [-1.616, 2.612, 4.653], [-1.619, 0.635, 4.666], [-4.861, 2.614, 4.662], [-4.858, 0.635, 4.676], [-1.61, 5.217, 6.53], [-4.846, 5.224, 6.546], [-1.594, 3.24, 6.522], [-4.868, 3.242, 6.535], [-3.224, 2.593, 7.397], [-3.217, 0.621, 7.464], [0.0, 0.621, 7.471], [-6.477, 2.597, 7.467], [-3.211, 3.251, 9.248], [-3.238, 5.223, 9.362], [-6.422, 5.214, 9.342], [-6.474, 3.224, 9.375], [-1.633, 2.625, 10.265], [-4.808, 2.516, 10.115], [-4.837, 0.629, 10.208], [-1.588, 0.614, 10.31], [-1.04, 0.242, 12.406], [-3.144, 2.932, 12.548], [-0.175, 2.852, 13.525], [-4.273, 0.276, 13.512], [-2.249, 1.559, 14.671], [-2.251, 4.174, 14.759], [-0.068, 0.252, 15.622], [-4.403, 2.866, 15.672], [-1.149, 2.853, 16.755], [-3.32, 0.257, 16.762], [-5.491, 4.181, 17.792], [-5.471, 1.54, 17.802], [-3.328, 2.846, 18.864], [-1.159, 0.253, 18.854], [-4.392, 0.242, 19.941], [-0.085, 2.853, 19.922], [-2.238, 1.528, 21.032], [-2.244, 4.15, 20.931], [-0.074, 0.255, 22.045], [-4.396, 2.848, 22.055]]}}], "notes_on_the_results": {"notes": ["at electron barriers under 0.37 eV the Fermi level is inside r²SCAN's own conduction band, whose electrons may hold the barrier up"]}, "run_times": ["structure search with the learned potential PET-MAD, 3 runs (93 to 182 atoms): 511 to 717 s each on 16 vCPUs (AMD EPYC, Intel Xeon).", "r²SCAN relaxation in our DFT code, 3 runs (93 to 182 atoms): 98 to 487 s each on 16 vCPUs (Intel Xeon).", "r²SCAN single point in our DFT code (182 atoms): 1,197 s on 16 vCPUs (Intel Xeon).", "r²SCAN single point in our DFT code, 2 runs (93 to 134 atoms): 107 to 215 s each on 16 vCPUs (Intel Xeon)."]}